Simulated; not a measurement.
{"fragment": "AlH(CH3)", "formula": "AlCH4", "covered_by": "CH2CHCH2*, 3 in the cell, or 2.9 a nm²", "face": "IrAl(110)", "about": "Part of a network of reactions for the thermal atomic layer deposition of IrAl on itself. The slab was cut from the crystal at rev-vdW-DF2's lattice (a = 3.006 Å), and is 6.5 Å thick, with its lowest 50% of atoms held and Al and Ir outermost. In rev-vdW-DF2 it had the lowest surface energy, by only 1 to 3%, of 8 endings of 5 low-index faces that aren't polar, each in its smallest cell, at chemical potentials midway between those of the film's equilibria with its two neighbouring solids. In rev-vdW-DF2's tests of this slab with Cl, CO and an adatom, a finer k-mesh than the energies' moved an energy of adsorption by up to 0.04 eV (2.2%), a wider cell (where the site was the same) by 0.02 eV (1.0%), and more held layers by 0.08 eV (4.1%), where the percentages are of those energies' mean size.", "method": "Plane-wave PAW DFT in our DFT code. rev-vdW-DF2 made the structures and vibrations, from starts that learned potentials proposed, and r²SCAN+rVV10, optB88-vdW and RPBE are single points on those structures. optB88-vdW is close kin to rev-vdW-DF2, so their agreement shows little. RPBE has no dispersion, so it binds large fragments too weakly, to the slab and to each other. A star marks what is adsorbed. Energies are electronic, with no zero-point energy unless they say so. PET-MAD ran with D3 dispersion. The slab is Al32Ir32, with its lowest 32 atoms held, in a cell of 1.02 nm² by 25 Å, with a dipole correction. Its k-mesh is 2×2 shifted for structures and 3×3 for energies, which are extrapolated from a Gaussian smearing of 0.2 eV. Each energy had a search for lower electronic states. rev-vdW-DF2's also tested for a magnet, and the other methods have spin only where it found one. In a bond or a structure the slab's atoms are marked (s) and the layer's (l), and z is from the slab's highest atom under the layer alone. Atoms count as bonded within 1.22 times the sum of their covalent radii plus 0.1 Å, and hollows of different stacking aren't told apart. Wavenumbers are with the slab held still, so by the reduced mass the stretch of a bond to one of its atoms is too low, by up to about half where that atom is much the lighter. The layer is held still too, so the stretch of a heavy atom's bond to one of its light atoms can be several times too low. The layer's copies are spectators, and whatever the equation names is added to them. Every structure has that same count, which stay whole on the slab but are arranged anew, and its energy is taken against the layer alone, as its own search arranged it, which needn't be the lowest way. What is added can squeeze the spectators into the rest of a small cell, which can cost more than on a wide face at this coverage. Only a metal atom that is added, bare or in a complex, may bond to spectators, and not if one of its ligands is their like. Any other bond to one counts as another species, and so as another step. Whether such a layer would form, or last at a process's temperature, isn't tested here.", "the_layer_alone_in_rev-vdW-DF2": {"copies_by_their_bonds": {"C to 1 Ir (×3)": 3}}, "known_errors": ["Against 9 binding energies of H, O and small molecules on Ru, Rh and Ir, derived from measurements, the mean absolute error was 0.33 eV (29% of the mean size) in rev-vdW-DF2, 0.49 (43%) in r²SCAN+rVV10, 0.33 (29%) in optB88-vdW and 0.29 (25%) in RPBE. In rev-vdW-DF2, all of them were too strong. RPBE's error is mostly that of NH₃ and two alkanes, which it binds too weakly or not at all. In rev-vdW-DF2, 7 differences between them of over 0.2 eV (0.61 on average) were 25% off, and 100% had the right sign. So rev-vdW-DF2 missed our pass mark (0.2 eV and 25%, with differences under 50% off and 85% right in sign). Trends between faces are barely tested. No measured case had a halogen, a precursor or a large ligand, or was on Mo or a compound.", "In all 26 whole reactions that were checked against tabulated enthalpies (of metal halides, carbonyls and RuO₄), all four methods put the way from the gaseous precursor to the film too far uphill, by a mean 1.6 to 1.9 eV a molecule (47% to 57% of the mean size). Their spread doesn't show this error, and how it's shared among the steps is unknown.", "That check is of clean faces. Among spectators only two values were checked, water's binding among O on Ru and CO's barrier to burning among O on Rh (with 0.44 of a layer, against the measured 0.5), and the mean absolute error was 0.18 eV (20% of the mean size) in rev-vdW-DF2, 0.33 (37%) in r²SCAN+rVV10, 0.18 (21%) in optB88-vdW and 0.27 (30%) in RPBE. These are too few for a pass.", "A lower arrangement may exist. A fragment that is no step's reactant has seldom had such a start.", "Of 161 random states and tops on covered faces, a search twice as long from another seed found one lower by over 0.1 eV for 29 (18%), by 1.12 eV at most, and only a higher one for 25. It found one for 1 of the 2 that had none.", "In 14 random cases with no spin in the narrower cells, VASP's r²SCAN+rVV10 gave the saddles' heights over their two ends within 0.008 eV of this program's on average (1.0% of their mean size), and 0.04 eV at worst."], "search": "The learned potential PET-MAD relaxed 72 starts, and then 48 changes to the lowest. One more had DFT's state on the clean face, held while the spectators settled. Some were set aside, as it broke up (10 starts). Another learned potential relaxed the lowest again. DFT relaxed 4 of the proposed structures.", "reaction": "Al(solid) + CH4(g) → AlH(CH3)*", "its_energy_eV": {"covered": {"rev-vdW-DF2": -1.61, "r²SCAN+rVV10": -1.96, "optB88-vdW": -1.64, "RPBE": -1.06, "range": "0.90 eV, 57% of their mean size (0.35 eV without RPBE)", "signs": "agree"}, "clean": {"rev-vdW-DF2": -1.83, "r²SCAN+rVV10": -2.11, "optB88-vdW": -1.85, "RPBE": -1.44}}, "rise_from_the_clean_face_eV": {"rev-vdW-DF2": 0.21, "r²SCAN+rVV10": 0.15, "optB88-vdW": 0.21, "RPBE": 0.37, "range": "0.22 eV, 94% of their mean size (0.06 eV without RPBE)", "signs": "agree"}, "in_rev-vdW-DF2": {"bonded": "Al to 2 Al and 2 Ir; H to 1 Ir", "bonded_on_the_clean_face": "Al to 2 Al and 2 Ir; H to 1 Ir", "bonds_to_the_slab_Å": {"Al1–Ir(s)": [2.38, 2.53], "Al1–Al(s)": [2.93, 2.98], "H6–Ir(s)": [1.64]}, "own_bonds_Å": {"Al1–C2": 1.96, "C2–H3": 1.1, "C2–H4": 1.1, "C2–H5": 1.1}, "bader_charge_e": 1.0, "bader_charges_e": {"Al1": 1.97, "C2": -0.73, "H3": 0.0, "H4": 0.0, "H5": -0.0, "H6": -0.25}, "work_function_eV": {"the_layer_alone": 3.97, "with_it": 3.8}, "wavenumbers_cm-1": "56 70 95 144 214 240 275 605 641 648 698 1174 1393 1396 1934 2924 2993 3006", "to_the_nearest_spectators_Å": ["Al1–H(l) 3.29", "Al1–H(l) 3.35", "Al1–H(l) 3.41"], "structure_Å": "Al1 0.00 0.00 1.85; C2 -0.04 -0.05 3.81; H3 0.28 -1.03 4.19; H4 -1.06 0.12 4.18; H5 0.61 0.72 4.26; H6 -1.36 -1.52 1.59; Al(s) -1.92 1.13 -0.13; Al(s) 1.66 -1.41 -0.12; Ir(s) 0.71 1.06 -0.16; Ir(s) -1.01 -1.39 -0.01; H(l) 3.26 -0.03 2.33; H(l) -1.18 3.09 2.34; H(l) 2.13 2.57 2.54"}, "notes_on_the_results": {"doubts": ["AlH(CH3)* on the clean face is 0.80 eV higher in rev-vdW-DF2 in the lowest pose found with no bond past the usual limit."]}, "run_times": ["a search for a fragment's layers with the learned potential PET-MAD (144 atoms): 3,051 s on 16 vCPUs (AMD EPYC).", "anneals by molecular dynamics, and relaxations with a learned potential, and not DFT (88 atoms): 95 s on one shared H100.", "relaxations with a learned potential, and not DFT, 2 runs (88 to 94 atoms): 1 to 2 s each on one shared H100.", "rev-vdW-DF2 relaxation of a slab in our DFT code, 9 runs (88 to 94 atoms): 89 to 272 s each on 16 vCPUs (AMD EPYC, Intel Xeon).", "rev-vdW-DF2 single point on a slab in our DFT code, with a search for lower electronic states, 3 runs (88 to 94 atoms): 20 to 451 s each on 16 vCPUs (AMD EPYC, Intel Xeon).", "a search for a fragment's poses with the learned potential PET-MAD (70 atoms): 98 s on 16 vCPUs (AMD EPYC).", "a search for a fragment's poses among spectators with the learned potential PET-MAD (94 atoms): 297 s on 16 vCPUs (Intel Xeon).", "a search for spectators' places around a held fragment with the learned potential PET-MAD (94 atoms): 88 s on 16 vCPUs (Intel Xeon).", "r²SCAN+rVV10 single point on a slab in our DFT code, with a search for lower electronic states, 2 runs (88 to 94 atoms): 162 to 273 s each on 16 vCPUs (AMD EPYC, Intel Xeon).", "optB88-vdW single point on a slab in our DFT code, with a search for lower electronic states, 2 runs (88 to 94 atoms): 50 to 61 s each on 16 vCPUs (AMD EPYC).", "RPBE single point on a slab in our DFT code, with a search for lower electronic states, 2 runs (88 to 94 atoms): 31 to 39 s each on 16 vCPUs (AMD EPYC).", "rev-vdW-DF2 force constants of an adsorbate by finite differences in our DFT code (94 atoms): 377 s on 16 vCPUs (AMD EPYC)."]}